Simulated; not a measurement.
{"formula": "KNiAl2(PO4)3·2H2O", "space_group": "C2/c", "property": "phonon spectrum", "method": {"name": "harmonic phonons by finite displacements in r²SCAN+U", "program": "The DFT code for the forces and phonopy 4.13 for the interpolation, with our own scripts for the force constants and sums", "known_error": "In our tests of r²SCAN on magnetic insulators, mostly with a U, the highest optical frequency at Γ, without any longitudinal shift, was typically 1% from the measured one and at worst 35% (17 crystals), and the entropy, which lacks the spins' part, up to 22% too low (4)."}, "notes": ["The force constants are from frozen waves at 6 distinct wavevectors, on a superlattice that is at least 16 Å across.", "The LO–TO splitting is from Born charges and ε∞ found by perturbation theory with PBEsol+U, on the crystal as relaxed in PBEsol+U, with a U of 6.2 eV on Ni, so the longitudinal modes and the highest frequency are less sure than the rest.", "The optical frequencies at Γ are without the shift of the longitudinal modes.", "The sums over the modes are given whether or not the crystal survives to each temperature, and leave out anharmonicity, thermal expansion and the spins' part.", "An instability between the calculated wavevectors could be missed, as could a weak one to a uniform strain.", "The Debye temperature is that of a Debye spectrum with the same mean frequency, and can lie far from the usual one, which rests on the sound waves.", "The dispersion's lines are in the reciprocal axes of the conventional cell, and run from Γ up to the wave that doubles the primitive cell. A point with * is interpolated, which is least sure for the lowest branches, and can make a real mode imaginary. At ζ = 0 the longitudinal modes have their shift for that direction. Only the lowest and the highest modes are listed, and … stands for the rest.", "Wavevectors q are in the reciprocal axes of the conventional cell.", "The remaining notes are on the crystal's structure and ground state.", "In our tests on oxides of divalent Mn or Ni, the gap in r²SCAN with a U was mostly too narrow, by up to 1.8 eV.", "r²SCAN+U can choose the wrong magnetic order, or give one to a crystal that really has none."], "caution": "The crystal's structure or ground state is in some doubt; see the notes after the results.", "structure": {"cell": {"a": 13.067, "b": 10.074, "c": 8.709, "beta": 107.88}, "sites": [["K", "4e", 0, 0.1361, 0.25], ["Ni", "4e", 0, 0.7777, 0.25], ["Al", "8f", 0.1712, 0.4234, 0.5724], ["H", "8f", 0.1461, 0.2773, 0.0471], ["H", "8f", 0.1498, 0.127, 0.9985], ["P", "4e", 0, 0.5027, 0.25], ["P", "8f", 0.2086, 0.1247, 0.6751], ["O", "8f", 0.0621, 0.4121, 0.3876], ["O", "8f", 0.0727, 0.3996, 0.6946], ["O", "8f", 0.0963, 0.0957, 0.6822], ["O", "8f", 0.1026, 0.2038, 0.9878], ["O", "8f", 0.2052, 0.4171, 0.1655], ["O", "8f", 0.2257, 0.0462, 0.5332], ["O", "8f", 0.2323, 0.2723, 0.6574]], "relaxed_in": "r²SCAN+U (U = 2.4 eV on Ni)", "starting_structure": "a calculated one from the Materials Project"}, "values": {"has_imaginary_modes": false, "highest_frequency_cm-1": 3575, "optical_frequencies_at_gamma_cm-1": [48, 48, 80, 85, 89, 95, 103, 111, 115, 117, 117, 122, 131, 132, 137, 140, 140, 145, 165, 167, 172, 176, 184, 186, 193, 194, 198, 203, 208, 209, 213, 215, 220, 223, 224, 230, 238, 246, 249, 254, 262, 272, 275, 276, 290, 293, 305, 307, 319, 327, 332, 333, 347, 352, 356, 358, 360, 376, 376, 380, 389, 404, 408, 408, 439, 445, 448, 448, 453, 457, 464, 488, 494, 499, 506, 513, 515, 523, 525, 526, 533, 538, 552, 559, 564, 565, 566, 569, 570, 586, 593, 605, 614, 633, 648, 651, 664, 669, 674, 687, 711, 718, 720, 744, 750, 759, 761, 807, 813, 823, 824, 989, 994, 1001, 1011, 1019, 1023, 1026, 1028, 1032, 1038, 1051, 1064, 1070, 1076, 1082, 1096, 1103, 1111, 1115, 1135, 1151, 1172, 1173, 1176, 1642, 1643, 1657, 1657, 3449, 3453, 3454, 3462, 3546, 3549, 3550, 3557], "highest_longitudinal_frequency_at_gamma_cm-1": 3575, "frequencies_at_zone_boundary_cm-1": {"q = (1, 0, 0)": [44, 51, 63, 77, 82, 92, 93, 97, 100, 102, 111, 112, 114, 116, 118, 124, 124, 133, 134, 152, 155, 163, 171, 172, 174, 179, 186, 188, 188, 192, 202, 203, 206, 206, 207, 212, 223, 224, 233, 239, 240, 246, 249, 259, 280, 285, 292, 292, 296, 308, 309, 328, 330, 332, 335, 339, 344, 354, 356, 371, 371, 378, 381, 399, 406, 410, 419, 428, 437, 445, 457, 457, 472, 473, 479, 498, 500, 503, 513, 518, 519, 520, 522, 533, 540, 555, 561, 561, 563, 573, 577, 593, 597, 601, 602, 607, 617, 626, 655, 662, 678, 689, 689, 709, 717, 723, 737, 741, 768, 772, 816, 816, 816, 824, 1003, 1004, 1008, 1011, 1021, 1027, 1028, 1030, 1030, 1037, 1044, 1065, 1070, 1080, 1082, 1101, 1102, 1110, 1148, 1151, 1166, 1168, 1173, 1181, 1642, 1647, 1656, 1657, 3452, 3454, 3454, 3467, 3546, 3548, 3553, 3559], "q = (1/2, 1/2, 1/2)": [46, 49, 71, 72, 77, 79, 90, 92, 95, 105, 109, 111, 121, 122, 125, 128, 129, 134, 142, 146, 157, 160, 165, 165, 170, 177, 182, 192, 192, 197, 201, 208, 210, 212, 218, 219, 223, 228, 228, 233, 237, 250, 250, 263, 273, 281, 285, 287, 290, 302, 311, 319, 326, 329, 344, 347, 350, 354, 357, 366, 376, 386, 391, 395, 410, 411, 415, 421, 435, 445, 446, 461, 474, 475, 485, 489, 494, 496, 514, 516, 520, 528, 529, 533, 550, 554, 556, 565, 567, 571, 586, 592, 595, 595, 601, 606, 623, 631, 646, 652, 684, 689, 692, 703, 728, 737, 747, 749, 756, 757, 812, 816, 821, 824, 997, 999, 1006, 1012, 1022, 1023, 1030, 1032, 1044, 1045, 1050, 1053, 1071, 1079, 1088, 1096, 1105, 1112, 1144, 1146, 1164, 1166, 1176, 1184, 1643, 1644, 1656, 1657, 3451, 3453, 3454, 3465, 3547, 3549, 3555, 3560], "q = (1/2, 1/2, 0)": [46, 48, 55, 74, 77, 84, 87, 93, 101, 101, 110, 112, 117, 118, 120, 121, 132, 137, 139, 141, 146, 158, 163, 172, 180, 183, 185, 191, 191, 199, 204, 206, 208, 213, 214, 218, 226, 227, 233, 233, 243, 252, 253, 268, 274, 275, 277, 298, 301, 302, 314, 318, 318, 323, 327, 339, 354, 356, 357, 365, 368, 380, 385, 394, 399, 407, 417, 429, 445, 449, 456, 456, 472, 474, 479, 491, 493, 504, 513, 517, 522, 531, 532, 540, 548, 551, 555, 563, 565, 574, 576, 585, 592, 599, 608, 615, 616, 627, 650, 656, 678, 678, 700, 710, 730, 740, 742, 743, 750, 764, 812, 813, 822, 823, 992, 1003, 1005, 1011, 1020, 1026, 1029, 1030, 1033, 1035, 1061, 1062, 1067, 1071, 1091, 1102, 1108, 1110, 1131, 1155, 1160, 1172, 1175, 1188, 1643, 1644, 1657, 1657, 3450, 3451, 3457, 3466, 3547, 3548, 3557, 3564], "q = (1, 0, 1/2)": [47, 47, 74, 74, 82, 82, 93, 93, 96, 96, 114, 114, 120, 120, 124, 124, 128, 128, 149, 149, 157, 157, 164, 164, 169, 169, 185, 185, 192, 192, 197, 197, 210, 210, 216, 216, 222, 222, 232, 232, 240, 240, 245, 245, 275, 275, 287, 287, 313, 313, 323, 323, 332, 332, 355, 355, 360, 360, 380, 380, 385, 385, 391, 391, 411, 411, 418, 418, 423, 423, 443, 443, 462, 462, 491, 491, 508, 508, 513, 513, 518, 518, 530, 530, 553, 553, 562, 562, 566, 566, 573, 573, 586, 586, 611, 611, 643, 643, 659, 659, 682, 682, 690, 690, 728, 728, 737, 737, 772, 772, 810, 810, 827, 827, 1004, 1004, 1009, 1009, 1025, 1025, 1030, 1030, 1044, 1044, 1051, 1051, 1067, 1067, 1091, 1091, 1112, 1112, 1148, 1148, 1159, 1159, 1182, 1182, 1644, 1644, 1656, 1656, 3451, 3451, 3460, 3460, 3547, 3547, 3555, 3555], "q = (0, 0, 1/2)": [51, 51, 67, 67, 78, 78, 88, 88, 103, 103, 110, 110, 118, 118, 119, 119, 134, 134, 140, 140, 160, 160, 176, 176, 177, 177, 184, 184, 192, 192, 204, 204, 212, 212, 221, 221, 225, 225, 236, 236, 246, 246, 257, 257, 266, 266, 280, 280, 306, 306, 314, 314, 323, 323, 346, 346, 352, 352, 358, 358, 376, 376, 395, 395, 411, 411, 419, 419, 434, 434, 460, 460, 473, 473, 494, 494, 507, 507, 514, 514, 523, 523, 533, 533, 546, 546, 557, 557, 570, 570, 580, 580, 599, 599, 603, 603, 625, 625, 662, 662, 687, 687, 701, 701, 722, 722, 744, 744, 763, 763, 816, 816, 820, 820, 992, 992, 1012, 1012, 1020, 1020, 1031, 1031, 1044, 1044, 1064, 1064, 1070, 1070, 1097, 1097, 1111, 1111, 1136, 1136, 1164, 1164, 1181, 1181, 1643, 1643, 1657, 1657, 3451, 3451, 3463, 3463, 3546, 3546, 3554, 3554]}, "dispersion_cm-1": {"(ζ, 0, 0)": {"ζ = 0": [0, 0, 0, 48, 56, 80, 89, 92, 95, 103, 111, 115, 117, 117, 124, 132, 132, 138, "…", 3464, 3546, 3549, 3550, 3558], "ζ = 1/2*": [45, 48, 49, 64, 77, 80, 91, 91, 95, 98, 107, 111, 112, 114, 124, "…", 3465, 3546, 3548, 3552, 3558], "ζ = 1": [44, 51, 63, 77, 82, 92, 93, 97, 100, 102, 111, 112, 114, 116, 118, "…", 3467, 3546, 3548, 3553, 3559]}, "(0, ζ, 0)": {"ζ = 0": [0, 0, 0, 48, 48, 80, 85, 89, 95, 103, 111, 117, 117, 121, 122, 131, 132, 137, "…", 3468, 3546, 3550, 3556, 3575], "ζ = 1/2*": [45, 47, 57, 65, 76, 88, 91, 94, 99, 102, 110, 110, 114, 116, 122, 123, "…", 3467, 3547, 3548, 3556, 3568], "ζ = 1": [44, 51, 63, 77, 82, 92, 93, 97, 100, 102, 111, 112, 114, 116, 118, "…", 3467, 3546, 3548, 3553, 3559]}, "(0, 0, ζ)": {"ζ = 0": [0, 0, 0, 48, 61, 80, 87, 89, 95, 103, 111, 115, 117, 117, 124, 132, 133, 137, "…", 3466, 3546, 3549, 3550, 3557], "ζ = 1/4*": [37, 40, 49, 57, 71, 79, 83, 90, 96, 105, 111, 115, 115, 118, 126, "…", 3465, 3546, 3547, 3552, 3556], "ζ = 1/2": [51, 51, 67, 67, 78, 78, 88, 88, 103, 103, 110, 110, 118, 118, 119, 119, 134, 134, 140, 140, 160, 160, 176, 176, 177, 177, 185, 185, 192, 192, "…", 1657, 1657, 3451, 3451, 3463, 3463, 3546, 3546, 3554, 3554]}}, "density_of_states": {"bin_width_cm-1": 200, "percent_of_modes": [20, 23, 20, 11, 3, 15, 0, 0, 3, 0, 0, 0, 0, 0, 0, 0, 0, 5]}, "mean_frequency_cm-1": 691, "mean_frequency_by_element_cm-1": {"K": 84, "Ni": 212, "Al": 452, "H": 1705, "P": 657, "O": 519}, "debye_temperature_of_the_mean_frequency_K": 1325, "widest_gap_cm-1": 1792, "branch_groups": [{"branches": 110, "range_cm-1": [0, 775], "kinetic_energy_percent": {"O": 60, "Al": 11, "P": 10}}, {"branches": 4, "range_cm-1": [807, 827], "kinetic_energy_percent": {"H": 92}}, {"branches": 18, "range_cm-1": [989, 1116], "kinetic_energy_percent": {"O": 73, "P": 26}}, {"branches": 6, "range_cm-1": [1124, 1188], "kinetic_energy_percent": {"O": 62, "P": 37}}, {"branches": 2, "range_cm-1": [1642, 1647], "kinetic_energy_percent": {"H": 93}}, {"branches": 2, "range_cm-1": [1656, 1657], "kinetic_energy_percent": {"H": 93}}, {"branches": 4, "range_cm-1": [3449, 3472], "kinetic_energy_percent": {"H": 95}}, {"branches": 4, "range_cm-1": [3545, 3575], "kinetic_energy_percent": {"H": 93}}], "zero_point_energy_meV_per_atom": 128.4, "vibrational_free_energy_meV_per_atom": {"50 K": 128, "100 K": 127, "200 K": 120, "298 K": 108, "600 K": 42, "1000 K": -93}, "vibrational_entropy_J_per_K_mol_atoms": {"50 K": 1.1, "100 K": 3.7, "200 K": 9.4, "298 K": 14.6, "600 K": 26.8, "1000 K": 37.7}, "isochoric_heat_capacity_J_per_K_mol_atoms": {"50 K": 2.2, "100 K": 5.7, "200 K": 11.1, "298 K": 14.7, "600 K": 20.0, "1000 K": 22.3}, "isochoric_specific_heat_at_298_K_J_per_g_K": 0.777, "mean_on_site_force_constant_N_per_m": {"K": 21, "Ni": 201, "Al": 385, "H": 269, "P": 1055, "O": 409}, "rms_displacement_along_one_axis_at_298_K_Å": {"K": 0.201, "Ni": 0.082, "Al": 0.069, "H": 0.17, "P": 0.071, "O": 0.098}, "rms_displacement_along_one_axis_at_0_K_Å": {"K": 0.078, "Ni": 0.042, "Al": 0.043, "H": 0.139, "P": 0.04, "O": 0.06}, "rms_displacement_by_axis_at_298_K_Å": {"K": {"a": 0.188, "b": 0.13, "c": 0.237}, "Ni": {"a": 0.075, "b": 0.079, "c": 0.087}, "Al": {"a": 0.072, "b": 0.067, "c": 0.068}, "H": {"a": 0.185, "b": 0.158, "c": 0.178}, "P": {"a": 0.068, "b": 0.073, "c": 0.068}, "O": {"a": 0.099, "b": 0.094, "c": 0.1}}}, "ground_state": {"method": "r²SCAN+U", "program": "dft", "energy_above_hull_meV_per_atom": 0, "magnetic_order": "ferromagnetic", "kind_of_order_is_decided_in_this_method": false}, "notes_on_the_results": {"notes": ["The zone's boundary is listed only where a wave doubles the cell. The softest mode there has 85% of its kinetic energy on K and 11% on O. K moves furthest.", "The forces are those of its calculated ferromagnetic order at 0 K.", "The remaining notes are on the crystal's structure and ground state.", "The magnetic order is undecided, since the lowest states are too close to rank with confidence."]}, "run_times": {"this_property": ["r²SCAN+U single point, 344 runs (spin-polarised): from 28 s (50 atoms, 32 k-points) to 3.7 min (100 atoms, 16 k-points) on 16 vCPUs, summing to 7.7 h.", "PBEsol+U single point, 2 runs (50 atoms, spin-polarised): 9 s (18 k-points) and 30 s (84 k-points) on 16 vCPUs (AMD EPYC).", "PBEsol+U relaxation (50 atoms, 18 k-points, spin-polarised, 6 steps): 22 s on 16 vCPUs (AMD EPYC).", "PBEsol+U single point with band energies, 2 runs (50 atoms, 84 k-points, bands at 61 k-points, spin-polarised): 58 to 67 s each on 16 vCPUs (AMD EPYC).", "PBEsol+U DFPT permittivity and Born charges with their ground state (50 atoms, 18 k-points, further k-points of its own for the field's response, spin-polarised): 1.7 min on 16 vCPUs (Intel Xeon).", "phonopy, phonon spectrum and thermal properties from given force constants (50 atoms): 23 s on 4 vCPUs (AMD EPYC).", "phonopy, phonon density of states from given force constants (50 atoms): 7 s on 4 vCPUs (AMD EPYC).", "phonopy, phonon dispersion from given force constants (50 atoms): 3 s on 4 vCPUs (AMD EPYC).", "Together these used 125 vCPU-hours."]}}